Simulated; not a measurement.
{"formula": "Mn3Ir4Ga", "space_group": "Pmmm", "property": "relaxed structure and formation energy", "method": {"name": "r²SCAN", "program": "our DFT code", "known_error": "On magnetic metals in our tests, it missed measured formation enthalpies by 0.08 eV per atom and volumes by 2% on average. Its competing phases and elements may have used any of our builds. Put on one zero, their energies agreed within 0.13 meV per atom in nine of ten, but about one magnetic run in fifty ended in another state."}, "notes": ["A learned potential took the relaxation's first steps, and DFT finished it. No distortion of lower symmetry was looked for, except any that an order of spins or orbitals brings, so the crystal may be unstable against one.", "The values with spin–orbit coupling rest on a further run, with no atom moved and the spins started along c. All the others leave it out. In our tests on six compounds, our DFT code and VASP differed by 0.01 eV per atom on average in the coupling's effect on the formation energy.", "The hull is built from a list of measured and predicted phases of these elements, in the same method. Most of those were relaxed by a learned potential and then loosely by DFT, which in a few left the potential's cell as it was.", "In our tests the cohesive energies of 22 transition metals missed by 0.4 eV per atom on average, and a compound carries its elements' errors in proportion.", "The states at the Fermi level are averaged over about 0.1 eV.", "A label such as Mn1 counts that element's sites, in the structure's order.", "The formation energy is relative to antiferromagnetic δ-Mn (lower in r²SCAN than its usual form), fcc Ir and α-Ga.", "Our list of phases has no other structure of this formula, so none was compared.", "r²SCAN can give a metal moments that are too large, or that the real one lacks, and can choose the wrong order.", "r²SCAN's large moments on Mn made several metals' volumes over 5% too large in our tests."], "caution": "Some of these results are doubtful; see the notes after them.", "values": {"formation_energy_eV_per_atom": -0.448, "energy_above_hull_meV_per_atom": 40, "cohesive_energy_eV_per_atom": 5.58, "band_gap_eV": 0.0, "states_at_fermi_level_per_eV_per_atom": 0.47, "unenhanced_sommerfeld_coefficient_mJ_per_K2_per_mol_of_atoms": 1.12, "density_g_per_cm3": 14.98, "volume_Å3_per_atom": 13.91, "magnetic_order": "antiferromagnetic", "kind_of_order_is_decided_in_this_method": true, "net_moment_μB_per_formula_unit": 0.0, "formation_energy_with_spin_orbit_eV_per_atom": -0.43, "band_gap_with_spin_orbit_eV": 0.0, "states_at_fermi_level_with_spin_orbit_per_eV_per_atom": 0.49, "dimensions_of_bonding": 3, "is_polar": false, "nearest_neighbours_Å": {"Ir–Ga": 2.59, "Mn–Ir": 2.61}, "neighbours": {"Mn1": "8 Ir (4 at 2.62 and 4 at 2.66 Å) and 6 Mn (4 at 3.00 and 2 at 3.06 Å)", "Mn2": "8 Ir (2 at 2.61, 4 at 2.62 and 2 at 2.64 Å), 4 Mn (2 at 3.00 and 2 at 3.06 Å) and 2 Ga at 3.03 Å", "Ir1": "8 Mn (4 at 2.61 and 4 at 2.62 Å) and 6 Ir (4 at 3.04 and 2 at 3.06 Å)", "Ir2": "4 Ga at 2.62 Å, 4 Mn at 2.64 Å and 6 Ir (4 at 2.99 and 2 at 3.06 Å)", "Ir3": "2 Ga at 2.59 Å, 6 Mn (4 at 2.62 and 2 at 2.66 Å) and 6 Ir (2 at 2.99, 2 at 3.04 and 2 at 3.06 Å)", "Ga": "8 Ir (4 at 2.59 and 4 at 2.62 Å), 4 Mn at 3.03 Å and 2 Ga at 3.06 Å"}, "lowest_mixture_of_other_formulas": [{"formula": "MnIr", "space_group": "P4/mmm", "share_of_atoms": 0.5, "formation_energy_eV_per_atom": -0.471, "structure_is_by_analogy": true}, {"formula": "Ir2MnGa", "space_group": "Fm-3m", "share_of_atoms": 0.5, "formation_energy_eV_per_atom": -0.503, "structure_is_from": "the Materials Project"}], "energy_above_that_mixture_meV_per_atom": 40}, "structure": {"cell": {"a": 3.059, "b": 4.262, "c": 8.533}, "sites": [["Mn", "1a", 0, 0, 0], ["Mn", "2r", 0, 0.5, 0.248], ["Ir", "1f", 0.5, 0.5, 0], ["Ir", "1h", 0.5, 0.5, 0.5], ["Ir", "2s", 0.5, 0, 0.2549], ["Ga", "1c", 0, 0, 0.5]], "relaxed_in": "r²SCAN", "before_relaxation": {"source": "a calculated one from the Alexandria database", "space_group": "Pmmm", "cell": {"a": 3.601, "b": 3.92, "c": 7.825}, "sites": [["Mn", "1a", 0, 0, 0], ["Mn", "2r", 0, 0.5, 0.2424], ["Ir", "1f", 0.5, 0.5, 0], ["Ir", "1h", 0.5, 0.5, 0.5], ["Ir", "2s", 0.5, 0, 0.2438], ["Ga", "1c", 0, 0, 0.5]]}}, "notes_on_the_results": {"notes": ["The crystal's relaxation moved far from the starting structure."]}, "run_times": {"relaxation_and_ground_state": ["The learned potential PET-OMat, first guess at the structure, which DFT may not use (8 atoms): 9 s on 4 vCPUs (AMD EPYC).", "Our DFT code, r²SCAN single point, 11 runs (8 atoms, spin-polarised): from 10 s (80 k-points) to 21 s (420 k-points, light settings) on 4 vCPUs (AMD EPYC), summing to 3.2 min.", "Our DFT code, r²SCAN single point, 20 runs (spin-polarised): from 8 s (16 atoms, 192 k-points, light settings) to 31 s (16 atoms, 384 k-points) on 16 vCPUs (AMD EPYC), summing to 5.0 min.", "Our DFT code, r²SCAN relaxation, 7 runs (spin-polarised): from 13 s (8 atoms, 324 k-points, 4 steps) to 48 s (16 atoms, 189 k-points, 9 steps) on 16 vCPUs (AMD EPYC), summing to 2.7 min.", "Our DFT code, r²SCAN single point with band energies (16 atoms, 384 k-points, bands at 212 k-points, spin-polarised): 51 s on 16 vCPUs (AMD EPYC).", "Our DFT code, r²SCAN single point with density of states (16 atoms, 120 k-points, 960-point k-mesh for the density of states, spin-polarised): 29 s on 16 vCPUs (AMD EPYC).", "Our DFT code, r²SCAN+SOC single point with density of states (16 atoms, 120 k-points, 960-point k-mesh for the density of states): 1.7 min on 16 vCPUs (AMD EPYC).", "Together these used 3.1 vCPU-hours."]}}